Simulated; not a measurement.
{"formula": "Ni4CuZn3", "space_group": "R-3m", "property": "orbital make-up of the electronic states", "method": {"name": "r²SCAN, with Löwdin's projections of the states", "program": "our DFT code", "known_error": "In our tests on 61 crystals, our DFT code and VASP agreed within 0.05 eV on a centre and 1 point on a share nine times in ten, but another choice of orbitals often changes a share by 10 to 60% of itself, and typically moves a centre by 0.1 eV, or by 0.3 for an early metal's d and 0.7 for a metal's p."}, "notes": ["Our DFT code projects the states on free atoms' orbitals, made orthogonal by Löwdin's method, and our own script averages over energy, so counts and shares are approximate.", "A shell's centre is the mean energy of the middle 80% of its filled states, over all its element's atoms, and its marks are the means around their 10% and 90% points. Its count includes its share of the bonds, so a formally empty shell has one too.", "In our tests against measurement (in arXiv:1505.05245 and arXiv:2007.11150), r²SCAN put the d states of Zn and Cd 1.6 to 3.2 eV too high.", "Energies are from the Fermi level, and states are counted down to −12 eV, or −17 for Zn 3d. A shell may have gaps between its marks, so its centre is a mean and needn't be a level. Weight in a distant band can pull a mark far out, and the centre too.", "Densities of states are of both spins, and are converged to about 5%, except beside narrow peaks and in dips. Those at the Fermi level are averaged over about 0.1 eV, so beside a steep edge they take in its tail.", "The rest of the states lies in shells that aren't named, such as most elements' outer s, or in no orbital, as between the atoms. Most metals' empty p shells aren't projected on, so their neighbours' counts and shares take in part of that weight."], "values": {"filled_shells": {"Ni 3d": {"electrons_per_atom": 9.1, "centre_eV": -1.82, "lower_mark_eV": -3.6, "upper_mark_eV": -0.9}, "Cu 3d": {"electrons_per_atom": 9.8, "centre_eV": -2.99, "lower_mark_eV": -4.1, "upper_mark_eV": -1.3}, "Zn 3d": {"electrons_per_atom": 10.0, "centre_eV": -7.45, "lower_mark_eV": -7.9, "upper_mark_eV": -6.7}}, "states_at_the_fermi_level_per_eV_per_atom": 0.5, "mean_states_per_eV_per_atom_in_ranges_from_the_fermi_level": {"−1.5 to 0 eV": 1.38, "−0.3 to 0 eV": 0.29, "0 to 0.3 eV": 0.55, "0 to 1.5 eV": 0.37}, "shares_at_the_fermi_level_percent": {"Ni 3d": 65, "Cu 3d": 3, "Zn 3d": 1, "the rest": 31}, "states_at_the_fermi_level_per_eV_per_atom_of_its_element": {"Ni 3d": 0.66, "Cu 3d": 0.11, "Zn 3d": 0.009}}, "structure": {"cell": {"a": 4.006, "c": 19.636}, "sites": [["Ni", "6c", 0, 0, 0.1253], ["Ni", "6c", 0, 0, 0.3754], ["Cu", "3a", 0, 0, 0], ["Zn", "3b", 0, 0, 0.5], ["Zn", "6c", 0, 0, 0.2518]], "relaxed_in": "r²SCAN", "starting_structure": "a calculated one from the Alexandria database"}, "ground_state": {"method": "r²SCAN", "program": "our DFT code", "energy_above_hull_meV_per_atom": 15, "magnetic_order": "none"}, "notes_on_the_results": {"notes": ["Within 1.5 eV of the Fermi level the density of states, per eV and atom and averaged over about 0.1 eV, is highest (3.28) at the lower end of that range. Within 1.5 eV of the Fermi level it is lowest (0.24) at −0.25 eV."]}, "run_times": {"this_property": ["Our DFT code, r²SCAN single point with density of states (8 atoms, 10×10×10 k-mesh, 19×19×19 k-mesh for the density of states): 17 s on 16 vCPUs (AMD EPYC)."]}}